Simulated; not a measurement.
{"formula": "EuTa6O16", "space_group": "Amm2", "property": "Mössbauer parameters", "of": {"nucleus": "151Eu"}, "method": {"name": "r²SCAN", "program": "dft", "known_error": "In our tests its isomer shifts missed 26 measured ones by 1.3 mm/s on average, of a range of 14."}, "notes": ["The parameters are for atoms at rest. Velocities are for the γ ray of 21.54 keV. The coupling is eQVzz, for the ground level's tabulated quadrupole moment Q of +903 mb (Stone, IAEA, INDC(NDS)-0833, 2021).", "The isomer shift is against EuF₃, from the density at the nucleus by a straight line that is fitted to the measured shifts of 26 sites. It spreads the shifts of Eu(II) about half as widely again as they are measured. For Eu(III) it has held only in oxides and a fluoride. Beside Cl and Br, r²SCAN left that ion partly divalent, and its shift 4 mm/s too low. We haven't compared this nucleus's calculated couplings with measured ones.", "Spin–orbit coupling is left out, which can move the gradients at and beside Eu and Ta. In our tests it moved some heavy elements' by next to nothing, and Bi's in Bi₂Se₃ by over half.", "The gradients are those of the magnetic state, whose order, uneven filling of the orbitals or slight distortion can give a site a gradient or an asymmetry that the structure's symmetry forbids.", "In a metal, Eu that is really trivalent or of intermediate valence can come out too nearly divalent, with a shift that is several mm/s too low.", "The remaining notes are on the crystal's structure and ground state.", "r²SCAN can make the volume of a compound of divalent Eu 5% too small.", "r²SCAN can choose the wrong magnetic order in a metal."], "caution": "The crystal's structure or ground state is in some doubt; see the notes after the results.", "values": {"sites": {"Eu": {"isomer_shift_mm_per_s": -12.0, "quadrupole_coupling_mm_per_s": 20.1, "Vzz_1e21_V_per_m2": 16.0, "asymmetry": 0.27, "Vzz_axis": "along b"}}}, "structure": {"cell": {"a": 3.868, "b": 10.317, "c": 14.783}, "sites": [["Eu", "2a", 0, 0, 0.0001], ["Ta", "2b", 0.5, 0, 0.1888], ["Ta", "2b", 0.5, 0, 0.4045], ["Ta", "4e", 0.5, 0.1839, 0.8392], ["Ta", "4e", 0.5, 0.1849, 0.5861], ["O", "2a", 0, 0, 0.1764], ["O", "2a", 0, 0, 0.3991], ["O", "2b", 0.5, 0, 0.5436], ["O", "2b", 0.5, 0, 0.8888], ["O", "4d", 0, 0.1708, 0.8611], ["O", "4d", 0, 0.1906, 0.5856], ["O", "4e", 0.5, 0.1244, 0.2894], ["O", "4e", 0.5, 0.1258, 0.084], ["O", "4e", 0.5, 0.1475, 0.7149], ["O", "4e", 0.5, 0.1921, 0.4463]], "relaxed_in": "r²SCAN", "starting_structure": "a guess, made by putting other elements into another crystal's structure, and relaxing or resizing it with learned potentials"}, "ground_state": {"method": "r²SCAN", "program": "dft", "energy_above_hull_meV_per_atom": 14, "magnetic_order": "ferromagnetic", "kind_of_order_is_decided_in_this_method": false}, "notes_on_the_results": {"notes": ["No hyperfine field is given, since in our tests at Eu and Gd its contact part was 3 to 8 times the whole measured field.", "The remaining notes are on the crystal's structure and ground state.", "The magnetic order is undecided, since the lowest states are too close to rank with confidence.", "r²SCAN puts europium's filled 4f states too high, which often closes a gap, and then makes its magnetic order unreliable. In that functional the crystal's electrons nearly fill whole bands, so the real one may well be a semiconductor.", "Spin–orbit coupling takes the ground state's density of states at the Fermi level from 0.19 to 0.45 per eV per atom."]}, "run_times": {"this_property": ["r²SCAN single point with electric field gradients, 2 runs (23 atoms, spin-polarised): 7.1 min (336 k-points) and 7.7 min (720 k-points) on 16 vCPUs (Intel Xeon)."]}}